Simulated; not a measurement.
{"formula": "Cs2Ag2USe4", "space_group": "C2/m", "property": "electric field gradients and quadrupole couplings", "method": {"name": "r²SCAN+rVV10", "program": "dft", "known_error": "In our tests on 74 crystals, none a known magnet or with a U, 83 quadrupole couplings lay typically 10% from the measured ones, but small ones can be far off, and in four salts with nearly degenerate d orbitals Fe's Mössbauer splittings were mostly 1.6 to 3 times too large."}, "notes": ["The gradients are for atoms at rest. Vzz is the tensor's principal value of largest size. A coupling is the size of eQVzz/h, for the isotope's tabulated quadrupole moment Q (Stone, IAEA, INDC(NDS)-0833, 2021). A site's number counts its element's sites in the structure's order.", "Spin–orbit coupling is left out, which can move the gradients at and beside U. In our tests it moved some heavy elements' by next to nothing, and Bi's in Bi₂Se₃ by over half.", "The gradients are those of the magnetic state, whose order, uneven filling of the orbitals or slight distortion can give a site a gradient or an asymmetry that the structure's symmetry forbids. Where it makes a site's atoms differ, the largest is given. An NQR line leaves out the hyperfine field of that order, which would split it.", "The remaining notes are on the crystal's structure and ground state.", "A partly filled 5f shell has several states in r²SCAN, and a calculation can end in one that is up to 0.1 eV per atom above the lowest, with another gap and another ranking of the magnetic orders.", "The ground state's moments on uranium are the spins alone, without the orbital moments that spin–orbit coupling brings. The real moments on uranium, and their order, may be quite different, or they may vanish.", "r²SCAN puts the filled 5f levels of uranium too high and the empty ones too low, so the real gap may be much wider than r²SCAN's.", "r²SCAN+rVV10 can choose the wrong magnetic order, or give one to a crystal that really has none."], "caution": "Some of these results are doubtful; see the notes after them.", "structure": {"cell": {"a": 15.557, "b": 4.296, "c": 8.415, "beta": 108.69}, "sites": [["Cs", "4i", 0.1355, 0, 0.5682], ["Ag", "4i", 0.3185, 0, 0.0188], ["U", "2a", 0, 0, 0], ["Se", "4i", 0.1889, 0, 0.1788], ["Se", "4i", 0.4873, 0, 0.2239]], "relaxed_in": "r²SCAN+rVV10", "starting_structure": "a calculated one from the Alexandria database"}, "values": {"sites": {"Cs": {"Vzz_1e21_V_per_m2": -6.71, "asymmetry": 0.15, "Vzz_axis": "at 55° to its shortest bond (to Se)", "isotope": "133Cs", "quadrupole_coupling_size_MHz": 0.556, "highest_NQR_line_MHz": 0.119}, "Ag": {"Vzz_1e21_V_per_m2": -1.22, "asymmetry": 0.83}, "U": {"Vzz_1e21_V_per_m2": null}, "Se1": {"Vzz_1e21_V_per_m2": 10.0, "asymmetry": 0.94}, "Se2": {"Vzz_1e21_V_per_m2": 9.07, "asymmetry": 0.1}}}, "ground_state": {"method": "r²SCAN+rVV10", "program": "dft", "energy_above_hull_meV_per_atom": 0, "magnetic_order": "antiferromagnetic"}, "notes_on_the_results": {"notes": ["In 10²¹ V/m², Vzz comes out as +6.53 (asymmetry 0.14) at U. That isn't given as a value, since the f shell may be partly filled, and this calculation can't be relied on for which of its orbitals are filled.", "Where the asymmetry is near 1, Vzz's sign and axis say little."]}, "run_times": {"this_property": ["r²SCAN+rVV10 single point with electric field gradients (18 atoms, 225 k-points, spin-polarised): 24 min on 16 vCPUs (Intel Xeon)."]}}